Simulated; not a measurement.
{"what": "The passage of one Pt atom through graphene with a six-atom hole (one ring) whose 6 rim atoms each carry one F.", "series": ["Metals through graphene with a six-atom hole (one ring) whose 6 rim atoms each carry one F (the metal changes)", "Pt through openings in graphene (the opening changes)"], "method": "Plane-wave PAW DFT in our DFT code, with a smooth cutoff about 570 eV, Gaussian smearing of 0.05 eV, a dipole correction and a search for lower electronic states at each minimum and top. Structures, and every value that names no other method, are from r²SCAN+rVV10 on a shifted 2×2 k-mesh, at its own lattice constant. The values of HSE06+rVV10, rev-vdW-DF2, RPBE are single points at those structures, and not their own minima or saddles. HSE06's rVV10 has our DFT code's own fitted damping. RPBE has no dispersion. Each value under energies includes the change that r²SCAN+rVV10 gave on a shifted 4×4 k-mesh. The periodic cell is neutral, with one guest, and the sheet free-standing, with no substrate, metal film or field. Energies are static, with no zero-point or thermal terms, and with collinear spin and no spin–orbit coupling.", "search": "The learned potential PET-MAD-S 1.6 proposed the structures: it dropped the atom on up to ten spots of each face (or of one, where they're alike) and put it at 16 random places in the sheet, all within 2.3 Å of the defect's middle, and relaxed 4 ways through, of which 1 had its minima relaxed in DFT. The minima and tops given here were then relaxed in r²SCAN+rVV10, with every atom free and the cell fixed, the tops by a climbing elastic band. The atom was also dropped into the widest channel in r²SCAN+rVV10 itself. The path is the lowest over all those hops, which may be joined through copies by symmetry. Hops that looked far lower than the highest weren't climbed. No path was tried on which the atom stays behind in place of one of the sheet's, so a lower route may exist.", "lab_check": "The barriers are unchecked, as we found no measured one for a metal's passage through a known opening. Against related measurements, mostly on supported sheets or bulk crystals, r²SCAN+rVV10 missed two of our marks. Taking a top under the free atom's energy plus 0.3 eV as passable, it gave 4 of 5 reported outcomes (3 of them inferred with DFT's help), but not the only one that was blocked, Au at bilayer silica. For K on graphene it gave a binding 46% (0.46 eV) stronger, and a height just over 7% lower, than those on graphite, against marks of 25% and 7%. It met our marks on 6 bond lengths in graphene's holes (1.2% off on average; 4 are EXAFS fits of N-doped carbon powders) and on adatoms' sites and magnetism (5 of 6 right, but not Co's site).", "known_errors": "The search can miss a lower path or minimum. A second one, with other random starts and twice the effort, moved 5 of 58 random cases' barriers by over 0.1 eV: one down by 0.4 eV (53%), and four up by 8 to 14%. Another learned potential led DFT to a barrier over 0.1 eV lower in 2 of 27 (by 4 to 5%), and to such a deeper minimum in 1 of 28 (by 7% of its binding). Cells about twice as large moved 10 barriers by 0.05 eV on average (1.5% of their mean, but 45% of the smallest), and their binding energies by up to 7%, though the cases that depend most on the k-mesh weren't among them. In 4 cases VASP, on the same structures, differed by up to 0.02 eV in the barrier (at most 8%) and up to 0.13 eV in the binding energy (29% of that one).", "definitions": "A minimum counts if the guest has pulled none of the sheet's atoms from its place and lies within 3.1 Å of the defect's axis, or else only where no other was found. A landing is the lowest such one that an atom dropped from that side relaxed into, which can lie within the sheet, or at which the proposed paths stopped at over 0.5 Å from the middle on that side, if the way from there has the same top. A barrier is the path's top over that landing, so it leaves out the energy to get away again afterwards. The binding energy is the free atom's and the empty sheet's, less that of the deepest minimum that counts, which needn't lie on the path. A height is over the sheet's middle plane, as that lies about the atom. The solid metal is fcc Pt.", "empty_sheet": {"cell": "C66F6", "unstrained_lattice_constant_A": 2.455, "faces_are_alike": true, "widest_straight_channel_radius_to_the_nuclei_A": 1.74, "buckling_A": 0.48, "cell_moment_muB": {"r²SCAN+rVV10": 0.0, "HSE06+rVV10": 0.0, "rev-vdW-DF2": 0.0, "RPBE": 0.0}, "work_function_of_the_upper_face_eV": 4.32, "about": "This is the lowest form that was found from starts near the plain cut. One whose atoms have hopped to other sites could be lower.", "largest_move_as_the_opening_relaxed_A": 0.26}, "free_atom_moment_muB": {"r²SCAN+rVV10": 2.0, "HSE06+rVV10": 2.0, "rev-vdW-DF2": 2.0, "RPBE": 2.0}, "outcome": "A trap lies on the path, out of which the atom has to climb about 4.2 eV in r²SCAN+rVV10, more than the barrier from above.", "energies": {"barrier_from_above_eV": {"r²SCAN+rVV10": 2.13, "HSE06+rVV10": 2.31, "rev-vdW-DF2": 1.94, "RPBE": 1.88}, "binding_energy_eV": {"r²SCAN+rVV10": 2.25, "HSE06+rVV10": 2.03, "rev-vdW-DF2": 2.3, "RPBE": 1.51}, "top_over_the_free_atom_eV": {"r²SCAN+rVV10": -0.12, "HSE06+rVV10": 0.28, "rev-vdW-DF2": -0.36, "RPBE": 0.37}, "deepest_minimum_over_the_solid_metal_eV": {"r²SCAN+rVV10": 3.86}, "top_over_the_solid_metal_eV": {"r²SCAN+rVV10": 5.99}, "deepest_minimum_over_an_adatom_on_the_perfect_sheet_eV": {"r²SCAN+rVV10": -0.51, "HSE06+rVV10": -0.43, "rev-vdW-DF2": -0.45, "RPBE": -0.42}, "top_over_an_adatom_on_the_perfect_sheet_eV": {"r²SCAN+rVV10": 1.63, "HSE06+rVV10": 1.88, "rev-vdW-DF2": 1.5, "RPBE": 1.46}}, "agreement": {"barrier_from_above": "The 4 functionals span 0.43 eV (20% of r²SCAN+rVV10's value), and agree on the sign.", "binding_energy": "The 4 functionals span 0.79 eV (35% of r²SCAN+rVV10's value), and agree on the sign.", "top_over_the_free_atom": "The 4 functionals span 0.73 eV (608% of r²SCAN+rVV10's value), and differ in sign."}, "landing_from_above": {"height_A": 1.94, "nearest_neighbours_A": {"C": [1.99, 2.1]}, "guest_hirshfeld_moment_muB": 0.0, "guest_bader_charge_e": 0.05, "largest_move_of_a_sheet_atom_A": 0.51, "cell_moment_muB": {"r²SCAN+rVV10": 0.0, "HSE06+rVV10": 0.0, "rev-vdW-DF2": 0.0, "RPBE": 0.0}, "work_function_of_the_upper_face_eV": 4.17}, "top_of_the_path": {"height_A": -1.57, "nearest_neighbours_A": {"C": [1.95, 2.23]}, "guest_hirshfeld_moment_muB": 0.0, "guest_bader_charge_e": 0.28, "largest_move_of_a_sheet_atom_A": 1.72, "cell_moment_muB": {"r²SCAN+rVV10": 0.0, "HSE06+rVV10": 0.0, "rev-vdW-DF2": 0.0, "RPBE": 0.0}, "work_function_of_the_upper_face_eV": 4.46, "energy_of_bending_the_sheet_alone_eV": 3.1}, "lower_minimum_with_an_atom_of_the_sheet_out_of_its_place": {"under_the_deepest_that_counts_eV": 2.09, "height_A": 0.0, "from_the_axis_A": 1.16, "nearest_neighbours_A": {"F": [1.94, 1.94], "C": [1.96, 1.96]}, "sheet_bonds_opened": ["C–F from 1.33 to 2.68 Å", "C–F from 1.33 to 2.68 Å"]}, "path": {"about": "From above to below, in r²SCAN+rVV10, without the finer mesh. Energies count from the landing from above, and the images' include the smearing's entropy.", "steps": [{"minimum_eV": 0.0, "height_A": 1.94, "nearest_neighbours_A": {"C": [1.99, 2.1]}}, {"hop": "climbed", "top_eV": 2.13, "images_height_A": [1.94, 1.91, 1.57, 1.25, 0.87, 0.43, 0.6, 0.89], "images_eV": [0.0, 0.35, 2.13, -0.6, -0.76, 0.8, 0.24, -0.77], "images_cell_moment_muB": [0, 0, 0, 0, 0, 0, 0, 0], "its_dips_relaxed": [{"minimum_eV": -0.76, "height_A": 0.89, "nearest_neighbours_A": {"C": [1.9, 2.02], "F": [1.99]}}]}, {"minimum_eV": -0.77, "height_A": 0.89, "nearest_neighbours_A": {"C": [1.9, 2.02], "F": [1.99]}}, {"hop": "not climbed, as it looked far lower than the highest"}, {"minimum_eV": -2.09, "height_A": 0.0, "nearest_neighbours_A": {"F": [1.94, 1.94], "C": [1.96, 1.96]}}, {"hop": "climbed", "top_eV": -0.18, "images_height_A": [0.0, -0.07, -0.33, -0.66, -0.89], "images_eV": [-2.09, -2.03, -1.28, -0.17, -0.77], "images_cell_moment_muB": [0, 0, 0, 0, 0]}, {"minimum_eV": -0.77, "height_A": -0.89, "nearest_neighbours_A": {"C": [1.9, 2.02], "F": [1.99]}}, {"hop": "climbed", "top_eV": 2.14, "images_height_A": [-0.89, -1.19, -1.28, -1.57, -1.92, -1.94], "images_eV": [-0.77, -0.74, -0.27, 2.14, 0.26, 0.0], "images_cell_moment_muB": [0, 0, 0, 0, 0, 0]}, {"minimum_eV": 0.0, "height_A": -1.94, "nearest_neighbours_A": {"C": [1.99, 2.1]}}], "crosses_this_far_from_the_axis_A": 1.2}, "structures": {"about": "Cartesian positions in Å, from r²SCAN+rVV10, of the guest and of 24 of the sheet's atoms about its way.", "cell": [[14.728, 0.0, 0.0], [-7.364, 12.755, 0.0], [0.0, 0.0, 14.0]], "empty": ["C 0.00 2.94 0.24", "C 2.47 -2.84 0.01", "C 3.69 -3.55 -0.11", "C 2.54 -1.47 0.24", "C 2.54 1.47 -0.24", "C 3.69 0.72 -0.01", "C 1.23 3.56 0.01", "C 2.47 2.84 -0.01", "C 3.69 -0.72 0.01", "C 4.92 -1.42 -0.11", "C -2.47 -2.84 0.01", "C -1.23 -3.56 -0.01", "C -3.69 -0.72 0.01", "C -2.54 -1.47 0.24", "C -2.54 1.47 -0.24", "C 1.23 -4.97 0.11", "C 0.00 -2.94 -0.24", "C 1.23 -3.56 -0.01", "F -1.50 -0.87 0.82", "F -1.50 0.87 -0.82", "F 0.00 1.74 0.82", "F 1.50 0.87 -0.82", "F 1.50 -0.87 0.82", "F 0.00 -1.74 -0.82"], "landing_from_above": ["Pt 0.31 -2.90 2.23", "C 0.01 2.93 0.19", "C 2.50 -2.82 0.27", "C 3.69 -3.54 0.03", "C 2.59 -1.44 0.34", "C 2.54 1.46 -0.34", "C 3.70 0.72 -0.13", "C 1.23 3.55 -0.08", "C 2.47 2.83 -0.12", "C 3.71 -0.71 -0.04", "C 4.92 -1.43 -0.16", "C -2.49 -2.85 0.17", "C -1.27 -3.57 0.27", "C -3.71 -0.72 0.01", "C -2.58 -1.46 0.35", "C -2.54 1.45 -0.25", "C 1.24 -4.99 0.31", "C -0.02 -2.85 0.27", "C 1.25 -3.55 0.47", "F -1.59 -0.82 0.97", "F -1.49 0.83 -0.79", "F 0.02 1.74 0.79", "F 1.49 0.84 -0.88", "F 1.61 -0.73 0.92", "F 0.01 -1.77 -0.54"], "top_of_the_path": ["Pt 1.48 -1.36 -1.66", "C -0.03 2.97 0.48", "C 2.44 -2.86 -0.32", "C 3.69 -3.55 -0.26", "C 2.43 -1.43 0.04", "C 2.53 1.51 0.05", "C 3.69 0.73 0.12", "C 1.21 3.58 0.31", "C 2.47 2.87 0.29", "C 3.69 -0.69 -0.01", "C 4.90 -1.39 -0.11", "C -2.46 -2.86 -0.23", "C -1.22 -3.57 -0.26", "C -3.65 -0.70 -0.18", "C -2.49 -1.47 -0.12", "C -2.52 1.54 -0.31", "C 1.22 -4.99 -0.05", "C -0.01 -3.03 -0.79", "C 1.22 -3.62 -0.38", "F -1.33 -0.89 0.20", "F -1.46 1.07 -0.96", "F -0.11 1.77 1.06", "F 1.42 0.94 -0.42", "F 1.64 -1.08 1.11", "F -0.32 -2.70 -2.21"]}, "run_times": ["relaxation with r²SCAN+rVV10 in our DFT code (2 atoms): 4 s on 8 vCPUs (AMD EPYC).", "starting structures, relaxed by the learned potential PET-MAD-S 1.6 (72 atoms): 56 s on 4 vCPUs (AMD EPYC).", "r²SCAN+rVV10 relaxations in our DFT code, with searches for lower electronic states, 18 runs (72 to 73 atoms): 149 to 788 s each on 16 vCPUs (AMD EPYC, Intel Xeon).", "a search for resting places and paths, by the learned potential PET-MAD-S 1.6 (73 atoms): 1,032 s on 8 vCPUs (Intel Xeon).", "r²SCAN+rVV10 climbing elastic band in our DFT code, with a search for lower electronic states at its top, 3 runs (73 atoms): 634 to 1,114 s each on 16 vCPUs (AMD EPYC).", "single points in our DFT code, with searches for lower electronic states, by r²SCAN+rVV10, rev-vdW-DF2, RPBE, 4 runs (1 to 73 atoms): 229 to 562 s each on 16 vCPUs (AMD EPYC).", "HSE06+rVV10 single point in our DFT code, started from r²SCAN+rVV10's, with searches for lower electronic states, 3 runs (1 to 73 atoms): 32 to 45 s each on one H200.", "single points in our DFT code, with searches for lower electronic states, by r²SCAN+rVV10 (72 atoms): 101 s on 16 vCPUs (AMD EPYC).", "HSE06+rVV10 single point in our DFT code, started from r²SCAN+rVV10's, with searches for lower electronic states (72 atoms): 44 s on one H100.", "r²SCAN+rVV10 relaxation of the solid metal in our DFT code (1 atoms): 10 s on 8 vCPUs (AMD EPYC)."]}